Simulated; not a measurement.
{"formula": "BaSO4", "space_group": "I4_1/amd", "property": "effective masses", "method": {"name": "r²SCAN without spin–orbit coupling or phonons, as the bare bands' conductivity masses, averaged over each edge's carriers at 300 K", "program": "The DFT code and BoltzTraP2 26.3.1", "known_error": "In our tests against HSE06 with spin–orbit coupling, r²SCAN's mean masses were 8% off for the electrons of 12 semiconductors and 13% off for the holes of nine, which were mostly too light."}, "notes": ["A carrier's mass is the harmonic mean over directions.", "The distance to the next band is the least at one k-point, among the states within 0.1 eV of the edge.", "Coordinates of k are in the reciprocal axes of the conventional cell.", "The remaining notes are on the crystal's structure and ground state.", "The gap in r²SCAN is typically 20 to 30% too narrow, by our tests."], "values": {"electron_mass_mₑ": 0.86, "electron_masses_by_direction_mₑ": {"in the ab plane": 1.1, "along c": 0.62}, "electron_density_of_states_mass_mₑ": 1.9, "effective_density_of_conduction_states_at_300_K_per_cm3": 6.4e+19, "conduction_bottom_at": "zone-boundary point k = (0, 0, 1)", "distance_to_the_next_conduction_band_eV": 0.0, "hole_mass_mₑ": 2.7, "hole_masses_by_direction_mₑ": {"in the ab plane": 2.8, "along c": 2.6}, "hole_density_of_states_mass_mₑ": 3.6, "effective_density_of_valence_states_at_300_K_per_cm3": 1.7e+20, "valence_top_at": "Γ", "distance_to_the_next_valence_band_eV": 0.07}, "structure": {"origin_choice": 2, "cell": {"a": 5.131, "c": 13.144}, "sites": [["Ba", "4a", 0, 0.75, 0.125], ["S", "4b", 0, 0.25, 0.375], ["O", "16h", 0, 0.0112, 0.3118]], "relaxed_in": "r²SCAN", "starting_structure": "a calculated one from the Open Quantum Materials Database"}, "ground_state": {"method": "r²SCAN", "program": "dft", "energy_above_hull_meV_per_atom": 38, "magnetic_order": "none"}, "notes_on_the_results": {"notes": ["The conduction band comes within 0.02 eV of its bottom at Γ too.", "Two bands meet at the conduction bottom, to within 5 meV.", "The remaining notes are on the crystal's structure and ground state.", "The crystal's relaxation began in space group I4_1/a with 12 atoms in the primitive cell, and ended within 0.03 Å of the higher symmetry of space group I4_1/amd.", "The crystal lies 38 meV per atom above another structure of this formula, a measured one (COD 8107510) in space group Pnma."]}, "run_times": {"this_property": ["r²SCAN single point with band energies, 2 runs (12 atoms, 75 k-points): 12 s (bands at 49 k-points) and 12 s (bands at 39 k-points) on 4 vCPUs (Intel Xeon).", "r²SCAN single point with band energies, 4 runs (12 atoms, 75 k-points): from 7 s (bands at 254 k-points) to 16 s (bands at 320 k-points) on 16 vCPUs (Intel Xeon), summing to 45 s.", "BoltzTraP2, band interpolation and Boltzmann transport (12 atoms, 9 bands, 565 irreducible k-points): 23 s on 4 vCPUs (Intel Xeon).", "Together these used 15 vCPU-minutes."]}}